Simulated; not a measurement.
{"formula": "YCoO3", "space_group": "Pnma", "property": "thermal expansion", "method": {"name": "the quasi-harmonic approximation to first order (Grüneisen's relation), by finite displacements in r²SCAN+U", "program": "The DFT code for the forces and stresses, with our own scripts for the phonons and their sums", "known_error": "In our test of r²SCAN on 31 insulators without moments, mostly simple and all bonded in three dimensions, the mean coefficient near 300 K was typically 9% from the measured one, and nine in ten were within 20%, while the seven whose axes were compared, all uniaxial, were typically 1 × 10⁻⁶/K off along an axis and 4 at worst, which a crystal that expands more may exceed."}, "notes": ["The phonons are frozen waves at 4 special wavevectors, in supercells of up to 40 atoms, with the crystal pulled and pushed by up to 0.8%.", "The modes and the stiffness are kept as at 0 K, so above 300 K a real crystal's coefficient usually rises further than these do.", "The full quasi-harmonic approximation, which lets the crystal soften as it swells and here, as a simplification, takes each frequency as a straight line in the strain, tends to overshoot in insulators.", "The listed modes are at the volume of 0 K, and their Grüneisen parameters are for pressure from all sides. A single mode's is less sure than a group's, above all at a low frequency.", "Left out are defects, melting and other changes of phase, and any anharmonicity beyond the modes' shift with strain.", "A mean coefficient is over the directions, and at one temperature unless a range is named. The bulk moduli are Reuss's bound. Those at 0 and 300 K are the static lattice's at those temperatures' volumes, so they have only the softening that comes from swelling. The modes are grouped by frequency, and their Grüneisen parameters are weighted by heat capacity. Those, the thermal pressures and any compliances are at the volume of 0 K with zero-point motion, and the mean coefficient is the thermal pressure over three times the modulus there.", "Wavevectors q are in the reciprocal axes of the conventional cell.", "The remaining notes are on the crystal's structure and ground state.", "A real form can lie above another if it is made at high pressure or temperature. DFT can also misrank two forms, as r²SCAN puts rutile above anatase, and hcp Co above bcc.", "In a compound of low-spin Fe, Co or Ni without moments, the gap in r²SCAN+U can be too wide as well as too narrow."], "caution": "The crystal's structure or ground state is in some doubt; see the notes after the results.", "values": {"mean_linear_expansion_at_300_K_1e-6_per_K": 6.5, "expansion_by_axis_at_300_K_1e-6_per_K": {"a": 0.4, "b": 9.1, "c": 9.9}, "thermal_pressure_by_axis_at_300_K_MPa_per_K": {"a": 3.1, "b": 4.9, "c": 4.5}, "compliances_at_0_K_per_TPa": {"S11": 4.87, "S22": 3.04, "S33": 4.63, "S12": -0.87, "S13": -2.31, "S23": -0.74}, "mean_linear_expansion_by_temperature_1e-6_per_K": {"100 K": 2.0, "200 K": 4.8, "300 K": 6.5, "400 K": 7.3, "500 K": 7.8, "700 K": 8.3, "1000 K": 8.6, "1300 K": 8.7}, "mean_linear_expansion_from_300_to_1000_K_1e-6_per_K": 8.0, "fully_quasi_harmonic_expansion_at_300_K_1e-6_per_K": 6.6, "mean_gruneisen_parameter_at_300_K": 1.37, "mean_frequency_by_third_of_the_modes_cm-1": {"lowest": 190, "middle": 375, "highest": 574}, "gruneisen_parameter_by_third_of_the_modes": {"lowest": 1.3, "middle": 1.2, "highest": 1.7}, "part_of_mean_expansion_by_third_of_the_modes_1e-6_per_K": {"lowest": 2.6, "middle": 1.9, "highest": 2.0}, "thermal_pressure_at_300_K_MPa_per_K": 4.1, "zero_point_swelling_percent_of_volume": 0.76, "volume_at_300_K_Å3_per_atom": 10.36, "density_at_300_K_g_per_cm3": 6.28, "static_bulk_modulus_GPa": 219, "bulk_modulus_at_0_K_GPa": 213, "bulk_modulus_at_300_K_GPa": 210, "heat_capacity_at_constant_pressure_at_300_K_J_per_K_mol_atoms": 18.8, "specific_heat_at_300_K_J_per_g_K": 0.481, "calculated_wavevectors": [{"at": "q = (0, 1/2, 0)", "percent_of_zone": 25.0, "modes_as_cm-1_and_gruneisen_parameter": [[85, 0.9], [85, 0.9], [97, 0.7], [97, 0.7], [152, 2.2], [152, 2.2], [162, 1.8], [162, 1.8], [178, 1.34], [178, 1.34], [200, 1.41], [200, 1.41], [210, 1.6], [210, 1.6], [222, 1.25], [222, 1.25], [263, 1.15], [263, 1.15], [289, 1.48], [289, 1.48], [301, 1.3], [301, 1.3], [303, 1.47], [303, 1.47], [335, 1.43], [335, 1.43], [340, 0.86], [340, 0.86], [362, 1.16], [362, 1.16], [370, 1.17], [370, 1.17], [411, 0.8], [411, 0.8], [432, 1.34], [432, 1.34], [438, 0.93], [438, 0.93], [507, 1.48], [507, 1.48], [509, 1.87], [509, 1.87], [513, 1.18], [513, 1.18], [532, 1.9], [532, 1.9], [539, 1.53], [539, 1.53], [554, 1.53], [554, 1.53], [562, 1.53], [562, 1.53], [571, 1.76], [571, 1.76], [583, 2.22], [583, 2.22], [665, 1.78], [665, 1.78], [674, 1.77], [674, 1.77]]}, {"at": "q = (1/2, 1/2, 0)", "percent_of_zone": 25.0, "modes_as_cm-1_and_gruneisen_parameter": [[117, 1.4], [117, 1.4], [117, 1.4], [117, 1.4], [139, 1.3], [139, 1.3], [139, 1.3], [139, 1.3], [186, 1.12], [186, 1.12], [186, 1.12], [186, 1.12], [247, 1.88], [247, 1.88], [247, 1.88], [247, 1.88], [272, 1.63], [272, 1.63], [272, 1.63], [272, 1.63], [283, 1.41], [283, 1.41], [283, 1.41], [283, 1.41], [311, 1.07], [311, 1.07], [311, 1.07], [311, 1.07], [379, 0.82], [379, 0.82], [379, 0.82], [379, 0.82], [418, 1.02], [418, 1.02], [418, 1.02], [418, 1.02], [482, 1.15], [482, 1.15], [482, 1.15], [482, 1.15], [513, 1.21], [513, 1.21], [513, 1.21], [513, 1.21], [553, 1.57], [553, 1.57], [553, 1.57], [553, 1.57], [564, 1.69], [564, 1.69], [564, 1.69], [564, 1.69], [576, 2.31], [576, 2.31], [576, 2.31], [576, 2.31], [672, 1.77], [672, 1.77], [672, 1.77], [672, 1.77]]}, {"at": "q = (0, 1/2, 1/2)", "percent_of_zone": 25.0, "modes_as_cm-1_and_gruneisen_parameter": [[122, 0.1], [122, 0.1], [138, 1.8], [138, 1.8], [138, 1.1], [138, 1.1], [156, 1.2], [156, 1.2], [170, 1.35], [170, 1.35], [171, 1.72], [171, 1.72], [252, 1.81], [252, 1.81], [256, 1.73], [256, 1.73], [262, 1.73], [262, 1.73], [279, 1.5], [279, 1.5], [284, 1.57], [284, 1.57], [285, 1.46], [285, 1.46], [303, 1.1], [303, 1.1], [343, 0.64], [343, 0.64], [352, 0.87], [352, 0.87], [364, 1.11], [364, 1.11], [421, 0.71], [421, 0.71], [428, 0.81], [428, 0.81], [463, 1.36], [463, 1.36], [480, 1.19], [480, 1.19], [507, 1.32], [507, 1.32], [511, 1.22], [511, 1.22], [544, 2.17], [544, 2.17], [548, 1.87], [548, 1.87], [570, 2.05], [570, 2.05], [573, 1.83], [573, 1.83], [580, 1.75], [580, 1.75], [595, 1.57], [595, 1.57], [668, 1.78], [668, 1.78], [670, 1.76], [670, 1.76]]}, {"at": "q = (1/2, 1/2, 1/2)", "percent_of_zone": 25.0, "modes_as_cm-1_and_gruneisen_parameter": [[115, 0.9], [115, 0.9], [115, 0.9], [115, 0.9], [137, 1.2], [137, 1.2], [137, 1.2], [137, 1.2], [183, 0.65], [183, 0.65], [183, 0.65], [183, 0.65], [241, 0.91], [241, 0.91], [241, 0.91], [241, 0.91], [265, 1.7], [265, 1.7], [265, 1.7], [265, 1.7], [283, 1.79], [283, 1.79], [283, 1.79], [283, 1.79], [314, 1.56], [314, 1.56], [314, 1.56], [314, 1.56], [394, 0.85], [394, 0.85], [394, 0.85], [394, 0.85], [414, 0.97], [414, 0.97], [414, 0.97], [414, 0.97], [464, 1.25], [464, 1.25], [464, 1.25], [464, 1.25], [511, 1.79], [511, 1.79], [511, 1.79], [511, 1.79], [535, 2.05], [535, 2.05], [535, 2.05], [535, 2.05], [572, 1.4], [572, 1.4], [572, 1.4], [572, 1.4], [586, 1.79], [586, 1.79], [586, 1.79], [586, 1.79], [662, 1.76], [662, 1.76], [662, 1.76], [662, 1.76]]}]}, "structure": {"cell": {"a": 5.404, "b": 7.372, "c": 5.145}, "sites": [["Y", "4c", 0.0678, 0.25, 0.4825], ["Co", "4a", 0, 0, 0], ["O", "4c", 0.4737, 0.25, 0.5961], ["O", "8d", 0.2004, 0.5488, 0.6956]], "relaxed_in": "r²SCAN+U (U = 2.3 eV on Co)", "starting_structure": "a calculated one from the Materials Project"}, "ground_state": {"method": "r²SCAN+U", "program": "dft", "energy_above_hull_meV_per_atom": 17, "magnetic_order": "none"}, "notes_on_the_results": {"notes": ["As a check, a set that samples the zone more coarsely (one special wavevector, in a supercell of 40 atoms) gives a mean coefficient of 6.6 × 10⁻⁶/K and a mean Grüneisen parameter of 1.40, both at 300 K. Along an axis the two sets' coefficients differ by up to 0.5 × 10⁻⁶/K. Both sets were chosen by the learned potentials PET-MAD and PET-OMat, which give 7.6 and 15.3 × 10⁻⁶/K for the mean coefficient at 300 K, on structures that the potentials relaxed and DFT didn't.", "In the coarser set of wavevectors, the Grüneisen parameters of the groups of modes differ by up to 0.06, and their mean frequencies by up to 2%.", "No mode at these wavevectors has a negative Grüneisen parameter.", "In DFT the crystal has no imaginary mode at the wavevectors that were calculated for these numbers, near the volume that zero-point motion gives it. It is stable throughout the zone in the learned potentials PET-MAD and PET-OMat, on structures that the potentials relaxed and DFT didn't. But in the learned potential PET-OMAD, which relaxes the structure in place of DFT, the crystal gives way to a deformation that keeps its symmetry. None of the distortions that DFT tried, which a separate search in learned potentials chose and which were frozen in with nothing relaxed, lowers its energy by as much as 0.3 meV per atom. If it has a very soft mode after all, so few wavevectors miss what that adds.", "A separate calculation of its harmonic spectrum, by frozen waves, found no imaginary mode at its own wavevectors.", "The remaining notes are on the crystal's structure and ground state.", "The crystal lies 17 meV per atom above another structure of this formula, one from our own calculations in space group P2_1/m."]}, "run_times": {"this_property": ["The learned potential PET-OMAD, relaxation and elastic constants (20 atoms): 24 s on 4 vCPUs (Intel Xeon).", "The learned potential PET-MAD, relaxation, and quasi-harmonic phonons in supercells (20-atom unit cell): 6.7 min on 4 vCPUs (Intel Xeon).", "The learned potential PET-OMat, relaxation, and quasi-harmonic phonons in supercells (20-atom unit cell): 4.6 min on 4 vCPUs (Intel Xeon).", "The learned potential PET-MAD, search for soft phonons and shears in small supercells, with nothing relaxed (20-atom unit cell, 8 irreducible q-points): 50 s on 4 vCPUs (Intel Xeon).", "The learned potential PET-OMat, search for soft phonons and shears in small supercells, with nothing relaxed (20-atom unit cell, 8 irreducible q-points): 40 s on 4 vCPUs (Intel Xeon).", "r²SCAN+U single point, 33 runs (20 atoms): from 21 s (120 k-points) to 73 s (200 k-points) on 4 vCPUs (Intel Xeon), summing to 18 min.", "r²SCAN+U single point, 194 runs: from 15 s (20 atoms, 200 k-points) to 2.1 min (40 atoms, 72 k-points) on 16 vCPUs, summing to 2.3 h.", "Together these used 39 vCPU-hours."]}}